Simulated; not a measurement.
{"series": "A free film of a compound in the phase polar orthorhombic (Pca2₁) with (010) faces, 6 layers of cations thick, in a 2×1 cell, at its crystal's own lattice, bare, doped with 1 × (2 Gd for the host's cation and 1 O vacancy) in the cell", "what_changes": "the compound", "about": "These values are gathered from the members' own records, and the series may have further members that aren't given here. A pair of members is compared in the methods that have both. The methods disagree on it if two put it in opposite orders, each by more than any stated margin, and it's otherwise too close to tell if one is within that margin. Signs are counted likewise. A percentage is null where the mean size is within the margin. Agreement between methods doesn't show that they're right.", "quantities": [{"quantity": "the segregation energy from the middle to the top layer, in eV for each atom of the first-named dopant", "methods_and_checks": ["Single points, in VASP unless another code is named, on r²SCAN+rVV10 structures that the learned potential PET-MAD searched, at 0 K with static nuclei. One-shot HSE06 is HSE06's energy and levels on r²SCAN+rVV10's orbitals, without self-consistency. Each member is in the lowest form that was found to keep its phase and its dopants' depth, and their sites in those needn't be alike. r²SCAN+rVV10's segregation energies, against 4 estimated from annealed surfaces (Y in ZrO2 and Al2O3, Ca in MgO and Mg in Al2O3): 143% off on average (our mark is 50%), and 3 are too large in size; 4 of 4 have the right sign. This missed our marks. Their trends across dopants, and the solution energies, are unchecked. A search with twice the effort, from another seed, found a lower form, by over 0.05 eV a cell, in 3 of 35 of the dopants' depths that keep their phase. The largest gain was 1.05 eV a cell, or 70% of their mean solution energy."], "members": [{"member": "HfO2", "note": "Its record lists doubts. With the dopants in the middle, a lower form only narrowly fails our mark for keeping the phase, so no value here counts from there. With the dopants in the middle, the bonds of a face's layer change by 0.33 Å, though the film passes our mark, so the values that count from it include that rearrangement."}, {"member": "ZrO2", "note": "Its record lists doubts. With the dopants in the middle, the bonds of a face's layer change by 0.32 Å, though the film passes our mark, so the values that count from it include that rearrangement.", "r²SCAN+rVV10": 0.105, "r²SCAN": 0.184, "PBEsol": 0.186, "LDA": 0.064, "one-shot HSE06": 0.214}, {"member": "Hf0.5Zr0.5O2", "note": "Its record lists doubts. With the dopants in the middle, the bonds of a face's layer change by 0.31 Å, though the film passes our mark, so the values that count from it include that rearrangement.", "r²SCAN+rVV10": -0.026, "r²SCAN": 0.066, "PBEsol": 0.068, "LDA": -0.057, "one-shot HSE06": 0.112}], "agreement": {"margin": 0.03, "all methods": {"on_each_member's_sign": {"agree": 1, "disagree": 1}, "on_each_pair's_order": {"agree": 1, "disagree": 0}}, "r²SCAN against r²SCAN+rVV10": {"on_each_member's_sign": {"agree": 1, "disagree": 0, "too_close_to_tell": 1}, "on_each_pair's_order": {"agree": 1, "disagree": 0}, "mean_difference": 0.0855, "mean_absolute_difference_as_percent_of_the_mean_size": 130.5, "mean_absolute_difference_in_changes_between_members_as_percent_of_their_mean_size": 9.9}, "PBEsol against r²SCAN+rVV10": {"on_each_member's_sign": {"agree": 1, "disagree": 0, "too_close_to_tell": 1}, "on_each_pair's_order": {"agree": 1, "disagree": 0}, "mean_difference": 0.0875, "mean_absolute_difference_as_percent_of_the_mean_size": 133.6, "mean_absolute_difference_in_changes_between_members_as_percent_of_their_mean_size": 9.9}, "LDA against r²SCAN+rVV10": {"on_each_member's_sign": {"agree": 1, "disagree": 0, "too_close_to_tell": 1}, "on_each_pair's_order": {"agree": 1, "disagree": 0}, "mean_difference": -0.036, "mean_absolute_difference_as_percent_of_the_mean_size": 55.0, "mean_absolute_difference_in_changes_between_members_as_percent_of_their_mean_size": 7.6}, "one-shot HSE06 against r²SCAN+rVV10": {"on_each_member's_sign": {"agree": 1, "disagree": 0, "too_close_to_tell": 1}, "on_each_pair's_order": {"agree": 1, "disagree": 0}, "mean_difference": 0.123, "mean_absolute_difference_as_percent_of_the_mean_size": 188.5, "mean_absolute_difference_in_changes_between_members_as_percent_of_their_mean_size": 22.1}}}, {"quantity": "the segregation energy from the middle to the second layer, in eV for each atom of the first-named dopant", "methods_and_checks": ["Single points, in VASP unless another code is named, on r²SCAN+rVV10 structures that the learned potential PET-MAD searched, at 0 K with static nuclei. One-shot HSE06 is HSE06's energy and levels on r²SCAN+rVV10's orbitals, without self-consistency. Each member is in the lowest form that was found to keep its phase and its dopants' depth, and their sites in those needn't be alike. r²SCAN+rVV10's segregation energies, against 4 estimated from annealed surfaces (Y in ZrO2 and Al2O3, Ca in MgO and Mg in Al2O3): 143% off on average (our mark is 50%), and 3 are too large in size; 4 of 4 have the right sign. This missed our marks. Their trends across dopants, and the solution energies, are unchecked. A search with twice the effort, from another seed, found a lower form, by over 0.05 eV a cell, in 3 of 35 of the dopants' depths that keep their phase. The largest gain was 1.05 eV a cell, or 70% of their mean solution energy."], "members": [{"member": "HfO2", "note": "Its record lists doubts. With the dopants in the middle, a lower form only narrowly fails our mark for keeping the phase, so no value here counts from there. With the dopants in the middle, the bonds of a face's layer change by 0.33 Å, though the film passes our mark, so the values that count from it include that rearrangement."}, {"member": "ZrO2", "note": "Its record lists doubts. With the dopants in the middle, the bonds of a face's layer change by 0.32 Å, though the film passes our mark, so the values that count from it include that rearrangement.", "r²SCAN+rVV10": -0.091, "r²SCAN": -0.115, "PBEsol": -0.083, "LDA": -0.013, "one-shot HSE06": -0.131}, {"member": "Hf0.5Zr0.5O2", "note": "Its record lists doubts. With the dopants in the middle, the bonds of a face's layer change by 0.31 Å, though the film passes our mark, so the values that count from it include that rearrangement.", "r²SCAN+rVV10": -0.11, "r²SCAN": -0.141, "PBEsol": -0.12, "LDA": -0.033, "one-shot HSE06": -0.174}], "agreement": {"margin": 0.03, "all methods": {"on_each_member's_sign": {"agree": 1, "disagree": 0, "too_close_to_tell": 1}, "on_each_pair's_order": {"agree": 0, "disagree": 0, "too_close_to_tell": 1}}, "r²SCAN against r²SCAN+rVV10": {"on_each_member's_sign": {"agree": 2, "disagree": 0}, "on_each_pair's_order": {"agree": 0, "disagree": 0, "too_close_to_tell": 1}, "mean_difference": -0.0275, "mean_absolute_difference_as_percent_of_the_mean_size": 27.4, "mean_absolute_difference_in_changes_between_members_as_percent_of_their_mean_size": null}, "PBEsol against r²SCAN+rVV10": {"on_each_member's_sign": {"agree": 2, "disagree": 0}, "on_each_pair's_order": {"agree": 0, "disagree": 0, "too_close_to_tell": 1}, "mean_difference": -0.001, "mean_absolute_difference_as_percent_of_the_mean_size": 9.0, "mean_absolute_difference_in_changes_between_members_as_percent_of_their_mean_size": null}, "LDA against r²SCAN+rVV10": {"on_each_member's_sign": {"agree": 1, "disagree": 0, "too_close_to_tell": 1}, "on_each_pair's_order": {"agree": 0, "disagree": 0, "too_close_to_tell": 1}, "mean_difference": 0.0775, "mean_absolute_difference_as_percent_of_the_mean_size": 77.1, "mean_absolute_difference_in_changes_between_members_as_percent_of_their_mean_size": null}, "one-shot HSE06 against r²SCAN+rVV10": {"on_each_member's_sign": {"agree": 2, "disagree": 0}, "on_each_pair's_order": {"agree": 0, "disagree": 0, "too_close_to_tell": 1}, "mean_difference": -0.052, "mean_absolute_difference_as_percent_of_the_mean_size": 51.7, "mean_absolute_difference_in_changes_between_members_as_percent_of_their_mean_size": null}}}, {"quantity": "the segregation energy from the second to the top layer, in eV for each atom of the first-named dopant", "methods_and_checks": ["Single points, in VASP unless another code is named, on r²SCAN+rVV10 structures that the learned potential PET-MAD searched, at 0 K with static nuclei. One-shot HSE06 is HSE06's energy and levels on r²SCAN+rVV10's orbitals, without self-consistency. Each member is in the lowest form that was found to keep its phase and its dopants' depth, and their sites in those needn't be alike. r²SCAN+rVV10's segregation energies, against 4 estimated from annealed surfaces (Y in ZrO2 and Al2O3, Ca in MgO and Mg in Al2O3): 143% off on average (our mark is 50%), and 3 are too large in size; 4 of 4 have the right sign. This missed our marks. Their trends across dopants, and the solution energies, are unchecked. A search with twice the effort, from another seed, found a lower form, by over 0.05 eV a cell, in 3 of 35 of the dopants' depths that keep their phase. The largest gain was 1.05 eV a cell, or 70% of their mean solution energy."], "members": [{"member": "HfO2", "note": "Its record lists doubts. With the dopants in the middle, a lower form only narrowly fails our mark for keeping the phase, so no value here counts from there. With the dopants in the middle, the bonds of a face's layer change by 0.33 Å, though the film passes our mark, so the values that count from it include that rearrangement.", "r²SCAN+rVV10": 0.048, "r²SCAN": 0.176, "PBEsol": 0.159, "LDA": -0.021, "one-shot HSE06": 0.272}, {"member": "ZrO2", "note": "Its record lists doubts. With the dopants in the middle, the bonds of a face's layer change by 0.32 Å, though the film passes our mark, so the values that count from it include that rearrangement.", "r²SCAN+rVV10": 0.196, "r²SCAN": 0.3, "PBEsol": 0.269, "LDA": 0.077, "one-shot HSE06": 0.345}, {"member": "Hf0.5Zr0.5O2", "note": "Its record lists doubts. With the dopants in the middle, the bonds of a face's layer change by 0.31 Å, though the film passes our mark, so the values that count from it include that rearrangement.", "r²SCAN+rVV10": 0.084, "r²SCAN": 0.207, "PBEsol": 0.188, "LDA": -0.024, "one-shot HSE06": 0.285}], "agreement": {"margin": 0.03, "all methods": {"on_each_member's_sign": {"agree": 1, "disagree": 0, "too_close_to_tell": 2}, "on_each_pair's_order": {"agree": 2, "disagree": 0, "too_close_to_tell": 1}}, "r²SCAN against r²SCAN+rVV10": {"on_each_member's_sign": {"agree": 3, "disagree": 0}, "on_each_pair's_order": {"agree": 3, "disagree": 0}, "mean_difference": 0.118, "mean_absolute_difference_as_percent_of_the_mean_size": 108.2, "mean_absolute_difference_in_changes_between_members_as_percent_of_their_mean_size": 16.2}, "PBEsol against r²SCAN+rVV10": {"on_each_member's_sign": {"agree": 3, "disagree": 0}, "on_each_pair's_order": {"agree": 2, "disagree": 0, "too_close_to_tell": 1}, "mean_difference": 0.096, "mean_absolute_difference_as_percent_of_the_mean_size": 87.8, "mean_absolute_difference_in_changes_between_members_as_percent_of_their_mean_size": 25.7}, "LDA against r²SCAN+rVV10": {"on_each_member's_sign": {"agree": 1, "disagree": 0, "too_close_to_tell": 2}, "on_each_pair's_order": {"agree": 2, "disagree": 0, "too_close_to_tell": 1}, "mean_difference": -0.0987, "mean_absolute_difference_as_percent_of_the_mean_size": 90.2, "mean_absolute_difference_in_changes_between_members_as_percent_of_their_mean_size": 33.8}, "one-shot HSE06 against r²SCAN+rVV10": {"on_each_member's_sign": {"agree": 3, "disagree": 0}, "on_each_pair's_order": {"agree": 2, "disagree": 0, "too_close_to_tell": 1}, "mean_difference": 0.191, "mean_absolute_difference_as_percent_of_the_mean_size": 175.0, "mean_absolute_difference_in_changes_between_members_as_percent_of_their_mean_size": 50.7}}}, {"quantity": "the solution energy in the middle, against the dopants' and the host's own compounds, in eV for each atom of the first-named dopant", "methods_and_checks": ["Single points, in VASP unless another code is named, on r²SCAN+rVV10 structures that the learned potential PET-MAD searched, at 0 K with static nuclei. One-shot HSE06 is HSE06's energy and levels on r²SCAN+rVV10's orbitals, without self-consistency. Each member is in the lowest form that was found to keep its phase and its dopants' depth, and their sites in those needn't be alike. r²SCAN+rVV10's segregation energies, against 4 estimated from annealed surfaces (Y in ZrO2 and Al2O3, Ca in MgO and Mg in Al2O3): 143% off on average (our mark is 50%), and 3 are too large in size; 4 of 4 have the right sign. This missed our marks. Their trends across dopants, and the solution energies, are unchecked. A search with twice the effort, from another seed, found a lower form, by over 0.05 eV a cell, in 3 of 35 of the dopants' depths that keep their phase. The largest gain was 1.05 eV a cell, or 70% of their mean solution energy."], "members": [{"member": "HfO2", "note": "Its record lists doubts. With the dopants in the middle, a lower form only narrowly fails our mark for keeping the phase, so no value here counts from there. With the dopants in the middle, the bonds of a face's layer change by 0.33 Å, though the film passes our mark, so the values that count from it include that rearrangement."}, {"member": "ZrO2", "note": "Its record lists doubts. With the dopants in the middle, the bonds of a face's layer change by 0.32 Å, though the film passes our mark, so the values that count from it include that rearrangement.", "r²SCAN+rVV10": -0.223, "r²SCAN": -0.212, "PBEsol": -0.236, "LDA": -0.285, "one-shot HSE06": -0.203}, {"member": "Hf0.5Zr0.5O2", "note": "Its record lists doubts. With the dopants in the middle, the bonds of a face's layer change by 0.31 Å, though the film passes our mark, so the values that count from it include that rearrangement.", "r²SCAN+rVV10": -0.174, "r²SCAN": -0.162, "PBEsol": -0.189, "LDA": -0.241, "one-shot HSE06": -0.154}], "agreement": {"margin": 0.03, "all methods": {"on_each_member's_sign": {"agree": 2, "disagree": 0}, "on_each_pair's_order": {"agree": 1, "disagree": 0}}, "r²SCAN against r²SCAN+rVV10": {"on_each_member's_sign": {"agree": 2, "disagree": 0}, "on_each_pair's_order": {"agree": 1, "disagree": 0}, "mean_difference": 0.0115, "mean_absolute_difference_as_percent_of_the_mean_size": 5.8, "mean_absolute_difference_in_changes_between_members_as_percent_of_their_mean_size": 2.0}, "PBEsol against r²SCAN+rVV10": {"on_each_member's_sign": {"agree": 2, "disagree": 0}, "on_each_pair's_order": {"agree": 1, "disagree": 0}, "mean_difference": -0.014, "mean_absolute_difference_as_percent_of_the_mean_size": 7.1, "mean_absolute_difference_in_changes_between_members_as_percent_of_their_mean_size": 4.1}, "LDA against r²SCAN+rVV10": {"on_each_member's_sign": {"agree": 2, "disagree": 0}, "on_each_pair's_order": {"agree": 1, "disagree": 0}, "mean_difference": -0.0645, "mean_absolute_difference_as_percent_of_the_mean_size": 32.5, "mean_absolute_difference_in_changes_between_members_as_percent_of_their_mean_size": 10.2}, "one-shot HSE06 against r²SCAN+rVV10": {"on_each_member's_sign": {"agree": 2, "disagree": 0}, "on_each_pair's_order": {"agree": 1, "disagree": 0}, "mean_difference": 0.02, "mean_absolute_difference_as_percent_of_the_mean_size": 10.1, "mean_absolute_difference_in_changes_between_members_as_percent_of_their_mean_size": 0.0}}}, {"quantity": "the solution energy in the top layer, against the dopants' and the host's own compounds, in eV for each atom of the first-named dopant", "methods_and_checks": ["Single points, in VASP unless another code is named, on r²SCAN+rVV10 structures that the learned potential PET-MAD searched, at 0 K with static nuclei. One-shot HSE06 is HSE06's energy and levels on r²SCAN+rVV10's orbitals, without self-consistency. Each member is in the lowest form that was found to keep its phase and its dopants' depth, and their sites in those needn't be alike. r²SCAN+rVV10's segregation energies, against 4 estimated from annealed surfaces (Y in ZrO2 and Al2O3, Ca in MgO and Mg in Al2O3): 143% off on average (our mark is 50%), and 3 are too large in size; 4 of 4 have the right sign. This missed our marks. Their trends across dopants, and the solution energies, are unchecked. A search with twice the effort, from another seed, found a lower form, by over 0.05 eV a cell, in 3 of 35 of the dopants' depths that keep their phase. The largest gain was 1.05 eV a cell, or 70% of their mean solution energy."], "members": [{"member": "HfO2", "note": "Its record lists doubts. With the dopants in the middle, a lower form only narrowly fails our mark for keeping the phase, so no value here counts from there. With the dopants in the middle, the bonds of a face's layer change by 0.33 Å, though the film passes our mark, so the values that count from it include that rearrangement.", "r²SCAN+rVV10": -0.289, "r²SCAN": -0.181, "PBEsol": -0.189, "LDA": -0.363, "one-shot HSE06": -0.099}, {"member": "ZrO2", "note": "Its record lists doubts. With the dopants in the middle, the bonds of a face's layer change by 0.32 Å, though the film passes our mark, so the values that count from it include that rearrangement.", "r²SCAN+rVV10": -0.118, "r²SCAN": -0.028, "PBEsol": -0.051, "LDA": -0.221, "one-shot HSE06": 0.011}, {"member": "Hf0.5Zr0.5O2", "note": "Its record lists doubts. With the dopants in the middle, the bonds of a face's layer change by 0.31 Å, though the film passes our mark, so the values that count from it include that rearrangement.", "r²SCAN+rVV10": -0.2, "r²SCAN": -0.096, "PBEsol": -0.121, "LDA": -0.298, "one-shot HSE06": -0.043}], "agreement": {"margin": 0.03, "all methods": {"on_each_member's_sign": {"agree": 2, "disagree": 0, "too_close_to_tell": 1}, "on_each_pair's_order": {"agree": 3, "disagree": 0}}, "r²SCAN against r²SCAN+rVV10": {"on_each_member's_sign": {"agree": 2, "disagree": 0, "too_close_to_tell": 1}, "on_each_pair's_order": {"agree": 3, "disagree": 0}, "mean_difference": 0.101, "mean_absolute_difference_as_percent_of_the_mean_size": 49.8, "mean_absolute_difference_in_changes_between_members_as_percent_of_their_mean_size": 10.5}, "PBEsol against r²SCAN+rVV10": {"on_each_member's_sign": {"agree": 3, "disagree": 0}, "on_each_pair's_order": {"agree": 3, "disagree": 0}, "mean_difference": 0.082, "mean_absolute_difference_as_percent_of_the_mean_size": 40.5, "mean_absolute_difference_in_changes_between_members_as_percent_of_their_mean_size": 19.3}, "LDA against r²SCAN+rVV10": {"on_each_member's_sign": {"agree": 3, "disagree": 0}, "on_each_pair's_order": {"agree": 3, "disagree": 0}, "mean_difference": -0.0917, "mean_absolute_difference_as_percent_of_the_mean_size": 45.3, "mean_absolute_difference_in_changes_between_members_as_percent_of_their_mean_size": 17.0}, "one-shot HSE06 against r²SCAN+rVV10": {"on_each_member's_sign": {"agree": 2, "disagree": 0, "too_close_to_tell": 1}, "on_each_pair's_order": {"agree": 3, "disagree": 0}, "mean_difference": 0.159, "mean_absolute_difference_as_percent_of_the_mean_size": 78.4, "mean_absolute_difference_in_changes_between_members_as_percent_of_their_mean_size": 35.7}}}, {"quantity": "the change in the top's vacuum level over the bottom's, with the dopants in the top layer, in eV", "methods_and_checks": ["Single points, in VASP unless another code is named, on r²SCAN+rVV10 structures that the learned potential PET-MAD searched, at 0 K with static nuclei. One-shot HSE06 is HSE06's energy and levels on r²SCAN+rVV10's orbitals, without self-consistency. Each member is in the lowest form that was found to keep its phase and its dopants' depth, and their sites in those needn't be alike. It hasn't been checked against measurements. A search with twice the effort, from another seed, found a lower form, by over 0.05 eV a cell, in 3 of 35 of the dopants' depths that keep their phase. The largest gain was 1.05 eV a cell, or 70% of their mean solution energy. A doped film often has several nearly tied forms, and which is lowest can change the vacuum's step by 1 eV, or as much as its whole size."], "members": [{"member": "HfO2", "note": "Its record lists doubts. With the dopants in the middle, a lower form only narrowly fails our mark for keeping the phase, so no value here counts from there. With the dopants in the middle, the bonds of a face's layer change by 0.33 Å, though the film passes our mark, so the values that count from it include that rearrangement.", "r²SCAN+rVV10": -1.89, "r²SCAN": -1.9, "PBEsol": -1.74, "LDA": -1.74}, {"member": "ZrO2", "note": "Its record lists doubts. With the dopants in the middle, the bonds of a face's layer change by 0.32 Å, though the film passes our mark, so the values that count from it include that rearrangement.", "r²SCAN+rVV10": -1.63, "r²SCAN": -1.64, "PBEsol": -1.5, "LDA": -1.5}, {"member": "Hf0.5Zr0.5O2", "note": "Its record lists doubts. With the dopants in the middle, the bonds of a face's layer change by 0.31 Å, though the film passes our mark, so the values that count from it include that rearrangement.", "r²SCAN+rVV10": -1.77, "r²SCAN": -1.78, "PBEsol": -1.63, "LDA": -1.63}], "agreement": {"margin": 0.05, "all methods": {"on_each_member's_sign": {"agree": 3, "disagree": 0}, "on_each_pair's_order": {"agree": 3, "disagree": 0}}, "r²SCAN against r²SCAN+rVV10": {"on_each_member's_sign": {"agree": 3, "disagree": 0}, "on_each_pair's_order": {"agree": 3, "disagree": 0}, "mean_difference": -0.01, "mean_absolute_difference_as_percent_of_the_mean_size": 0.6, "mean_absolute_difference_in_changes_between_members_as_percent_of_their_mean_size": 0.0}, "PBEsol against r²SCAN+rVV10": {"on_each_member's_sign": {"agree": 3, "disagree": 0}, "on_each_pair's_order": {"agree": 3, "disagree": 0}, "mean_difference": 0.14, "mean_absolute_difference_as_percent_of_the_mean_size": 7.9, "mean_absolute_difference_in_changes_between_members_as_percent_of_their_mean_size": 7.7}, "LDA against r²SCAN+rVV10": {"on_each_member's_sign": {"agree": 3, "disagree": 0}, "on_each_pair's_order": {"agree": 3, "disagree": 0}, "mean_difference": 0.14, "mean_absolute_difference_as_percent_of_the_mean_size": 7.9, "mean_absolute_difference_in_changes_between_members_as_percent_of_their_mean_size": 7.7}}}]}